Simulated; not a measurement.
{"property": "adsorption energy", "adsorbate": "benzaldehyde", "adsorbate_name": "benzaldehyde", "adsorbate_formula": "C7H6O", "surface": "TiN(111), with a full layer of O in the places of the next N", "series": ["Adsorption of aldehydes and ketones on TiN(111), with a full layer of O in the places of the next N, changing the groups on the carbonyl", "Adsorption of substituted benzenes on TiN(111), with a full layer of O in the places of the next N, changing the substituent", "Adsorption of benzaldehyde on TiN(111), changing how the surface is ended"], "definition": "The energy of the slab with one adsorbate, less those of the relaxed clean slab and the free adsorbate, so that a negative one means binding. It has no zero-point, thermal or spin–orbit term.", "method": "Plane-wave PAW DFT, with a dipole correction and Gaussian smearing of 0.2 eV, extrapolated to none. r²SCAN+rVV10 relaxed the slabs at a cutoff of 570 eV with a shifted 2×2 mesh, and their energies are single points with a shifted 3×3 mesh. rev-vdW-DF2 and vdW-DF2 each relaxed the lowest structure and its references again, with no search of its own (so a looser form may be lower in it) and with the slab scaled to its own lattice, at 510 eV (570 for vdW-DF2). The free adsorbate is in a box, at Γ with 0.01 eV of smearing, relaxed from a conformer that the learned potential OrbMol chose. The DFT code's cutoffs are the middle of a smooth edge, and its single points have its search for lower electronic states. The slab's runs have no spin.", "slab": "The slab was cut from the bulk crystal, with 7 atomic layers, of which 4 are Ti. The lowest 3 are held at the bulk's places. A held layer of O covers its back. Its cell has 48 Ti, 36 N and 24 O, and one adsorbate on one side, which is 1.08 per nm².", "search": "The learned potential PET-MAD with D3 and another learned potential proposed poses from 240 starts and 64 further moves. DFT took a few steps in 10 trials, and went on to relax 5. The search was for the whole molecule, and didn't look for its reactions, whose products may lie much lower. Starts were put in contact, so a barrier may lie between the gas and a structure here.", "known_errors": "This sort of face wasn't checked against measurements. On others r²SCAN+rVV10 mostly bound small adsorbates too strongly, with mean errors of 23% for atoms, radicals and CO on bare metals, 31% for other molecules there and 41% on bare conducting compounds. Against the RPA on its own structures, on Cu, Ru, Mo and TiN, r²SCAN+rVV10 bound molecules more strongly by 0.42 eV on average (44%, in 38 cases), and atoms and radicals by 0.45 eV (12%, in 17). rev-vdW-DF2 did so by 21% and 13%. In 70 random cases, two searches that were at least as thorough as this one differed by over 0.05 eV in five (by up to 1.2 eV, or about 50%), and in a sixth only one of them found a minimum with the molecule whole. So a lower structure is missed in a few per cent or more. In 25 cases, 1.3 to 2 times the area moved the energy by 0.02 eV on average (1%), and 0.19 at most. On ten metallic faces two more held layers moved CO's and O's energies by 0.06 eV on average (2%), and by 0.13 at most.", "notes": ["The full, ordered layer is an idealised ending."], "adsorption_energy_eV": {"r²SCAN+rVV10": -1.06, "rev-vdW-DF2": -0.9, "vdW-DF2": -1.54}, "agreement": "The 3 functionals agree on the sign. They span 0.64 eV, or 60% of r²SCAN+rVV10's value.", "in_r²SCAN+rVV10": {"geometry": {"about": "A bond here is a distance within 0.4 Å of the sum of two covalent radii, or 0.3 Å with H.", "binding": "Its O is bonded to 1 Ti of the surface. Within the slab 3 Ti–N bonds opened.", "bonds_to_the_surface": {"adsorbate O (which had bonds to 1 C) to surface Ti (which had 3 N and 3 O among its neighbours)": {"ang": [1.91], "bond_index_ICOBI": [0.67]}}, "height_of_its_lowest_O_over_the_outermost_O_ang": 2.52, "its_most_changed_bonds_free_and_adsorbed_ang": {"C–O": [[1.209, 1.304]], "C–C": [[1.473, 1.411], [1.395, 1.414], [1.397, 1.414], [1.387, 1.379]], "C–H": [[1.113, 1.093], [1.085, 1.084], [1.083, 1.083], [1.083, 1.083]]}, "largest_move_in_the_slab_but_for_H_ang": {"Ti": 1.61}, "shortest_distance_to_its_periodic_images_ang": 4.56}, "parts_of_the_energy_eV": {"straining_the_slab": 1.55, "straining_the_adsorbate": 0.33, "between_its_periodic_images_without_the_slab": -0.04, "joining_the_two_in_those_shapes": -2.9}, "rVV10's_term_within_the_whole_eV": -0.4, "bader_charges_e": {"net_on_the_adsorbate's_atoms": -0.15, "at_its_closest_bonds_before_and_after": {"adsorbate O (which had bonds to 1 C)": [-1.16, -1.2], "surface Ti (which had 3 N and 3 O among its neighbours)": [2.09, 2.22]}}, "dipole_of_the_free_adsorbate_debye": 3.53, "work_function_clean_and_covered_eV": [5.64, 4.2], "d_band_centre_of_the_clean_site_from_the_fermi_level_eV": {"Ti": 0.69}, "other_relaxed_structures": [{"binding": "Its O is bonded to 1 Ti of the surface; 1 of its C is bonded to 1 Ti of the surface. Within the slab 3 Ti–N bonds opened.", "closest_bonds": ["adsorbate O (which had bonds to 1 C) to surface Ti (which had 3 N and 3 O among its neighbours), 1.87 Å", "adsorbate C (which had bonds to 1 C, 1 H and 1 O) to surface Ti (which had 3 N and 3 O among its neighbours), 2.17 Å"], "energy_from_the_same_zero_eV": -1.06}, {"binding": "Its O is bonded to 1 Ti of the surface. Within the slab 3 Ti–N bonds opened.", "closest_bonds": ["adsorbate O (which had bonds to 1 C) to surface Ti (which had 3 N and 3 O among its neighbours), 1.91 Å"], "energy_from_the_same_zero_eV": -1.01}, {"binding": "No atom of it is within bonding distance of the surface, and it has no ordinary hydrogen bond.", "energy_from_the_same_zero_eV": -0.67}], "structure": {"about": "In Å, from the slab's nearest atom, with z along the outward normal.", "cell_ang": [[10.347, 0.0, 0.0], [-5.174, 8.961, 0.0], [0.0, 0.0, 30.0]], "adsorbate": ["O -0.36 0.10 1.87", "C -1.64 0.15 2.12", "C -2.38 1.35 2.24", "C -1.76 2.62 2.17", "C -2.54 3.76 2.22", "C -3.93 3.66 2.31", "C -4.55 2.41 2.38", "C -3.79 1.26 2.35", "H -2.16 -0.81 2.22", "H -0.69 2.68 2.07", "H -2.07 4.73 2.14", "H -4.53 4.56 2.30", "H -5.63 2.34 2.42", "H -4.26 0.29 2.37"], "nearest_atoms_of_the_slab": ["Ti 0.00 0.00 0.00", "O -0.85 1.50 -0.59", "O -0.86 -1.51 -0.55", "O -0.85 4.48 -0.69", "O -3.44 2.98 -0.70", "O -3.43 -0.01 -0.67", "O 1.75 0.00 -0.51", "O -6.02 1.49 -0.68", "O -6.03 4.46 -0.68", "O -3.44 5.96 -0.66", "O 1.73 2.99 -0.67", "Ti -2.57 4.50 -1.55", "Ti 0.03 2.95 -1.71", "O -3.45 -3.00 -0.68", "N 0.90 1.53 -2.90", "N -1.77 -0.01 -2.90", "N 0.90 -1.54 -2.89"]}}, "as_the_other_functionals_relaxed_it": {"rev-vdW-DF2": {"lattice_longer_by_percent": 0.1, "bond_from_its_O_to_Ti_ang": 1.92}, "vdW-DF2": {"lattice_longer_by_percent": 2.5, "bond_from_its_O_to_Ti_ang": 1.95}}, "orbital_levels_from_the_vacuum_eV": {"about": "An empty level within 1.2 eV of the vacuum is left out.", "r²SCAN+rVV10": {"free_adsorbate": {"highest_filled": -6.21, "lowest_empty": -2.72}}}, "runs_below": "They are those on the slab with its adsorbate, and any that ran out of memory. The references' had like inputs, and are left out with their warnings. The first steps were stopped after six on purpose, which the DFT code can call a failure.", "run_times": ["relaxations with a learned potential, and not DFT (122 atoms): 40 s on one shared H100.", "search for poses with the learned potential PET-MAD-S 1.6.0 and D3 (122 atoms): 1,195 s on 16 vCPUs (Intel Xeon).", "r²SCAN+rVV10 first steps from several poses in the DFT code, 3 runs (122 atoms): 761 to 2,585 s each on 8 vCPUs (AMD EPYC, Intel Xeon).", "r²SCAN+rVV10 relaxation, 5 runs (122 atoms): 93 to 1,667 s each on 8 vCPUs (AMD EPYC, Intel Xeon).", "run in the DFT code that needed more memory, 2 runs: 558 to 1,891 s each on 8 vCPUs (AMD EPYC, Intel Xeon).", "r²SCAN+rVV10 single point (122 atoms): 421 s on 16 vCPUs (AMD EPYC).", "r²SCAN+rVV10 single point, 4 runs (122 atoms): 412 to 1,057 s each on 8 vCPUs (AMD EPYC, Intel Xeon).", "rev-vdW-DF2 relaxation (122 atoms): 533 s on 8 vCPUs (AMD EPYC).", "rev-vdW-DF2 single point (122 atoms): 141 s on 8 vCPUs (AMD EPYC).", "vdW-DF2 relaxation (122 atoms): 1,861 s on 8 vCPUs (Intel Xeon).", "vdW-DF2 single point (122 atoms): 260 s on 8 vCPUs (Intel Xeon)."]}